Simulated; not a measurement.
{"material": "amorphous Si₆₄Zn₂₄Ti₁₂ oxide", "family": "silicate glasses and oxynitrides", "design": {"base": "Si", "second": "Ti", "second_percent": 12, "third": "Zn", "third_percent": 24, "fourth": null, "fourth_percent": 0, "nitrogen": 0}, "nominal_atomic_percent": {"O": 63.77, "Si": 23.19, "Ti": 4.35, "Zn": 8.7}, "method": "One cell of this glass, which learned potentials quenched from the melt and DFT then relaxed. One cell's values scatter about the glass's. Springs kept the hot anions from pairing. So fast a quench leaves more disorder than a real glass has, and the composition may really crystallise or unmix. VASP then calculated the cells in r²SCAN+rVV10 at one k-point, without spin. A learned potential proposes how the ions follow a strain or a field, and directions in which it slides are pinned. That can leave one cell's modulus a fifth too high. The moduli are Voigt's averages, an upper bound. Neighbours are counted within 1.32 times the cation's usual distance to its three nearest anions, and their means are over the cations. The mean bond length averages each kind of bond's median. The formation energy is from the elements' crystals and molecules, with no correction. The electrons' responses are plain r²SCAN's. The spectrum is of independent electrons on a finer mesh, with the empty bands raised by HSE06's shift. Tauc's line is fitted where α is 30,000 to 200,000 per cm, and no gap is given where it ends well below the cells' lowest transitions. The index is at 633 nm, from ε∞ in a finite field, with that spectrum's dispersion.", "check_against_measurements": {"summary": "Against measurements on dense films and bulk glasses of oxides and oxynitrides, this method's mean error, and its root-mean-square error in a change, were: density 1% low and 5% (45 cases); Young's modulus 18% low and 21% (29 cases); index 1% high and 3% (34 cases); dielectric constant κ 3% low and 37% (76 cases); Tauc gap 13% low and 23% (31 cases, and 1 with no value). Over amorphous materials of all sorts, they were 1% high and 2% for 50 bond lengths, and 1% high and 13% for 53 coordination numbers. No formation energy or thermal conductivity was compared.", "properties": {"density": {"bar": "met", "least_change_taken_as_resolved": "12%"}, "Young's modulus": {"bar": "missed, with an error in a change of 21% (23% among films), against a bar of 11% and 64% for predicting no change", "least_change_taken_as_resolved": "26%"}, "refractive index": {"bar": "missed, with an error in a change of 4.1% among films, against a bar of 3.5% and 19% for predicting no change", "least_change_taken_as_resolved": "7%"}, "dielectric constant κ": {"bar": "missed, with an error in a change of 37% (45% among films), against a bar of 15% and 90% for predicting no change", "least_change_taken_as_resolved": "57%"}, "Tauc gap": {"bar": "missed, with an error in a change of 23%, against a bar of 9% and 39% for predicting no change", "least_change_taken_as_resolved": "26%"}, "mean bond length": {"bar": "missed, with an error in a change of 2.7% among films, against a bar of 2% and 22% for predicting no change", "least_change_taken_as_resolved": "4%"}, "mean coordination number": {"bar": "missed, with an error in a change of 13% (15% among films), against a bar of 10% and 69% for predicting no change", "least_change_taken_as_resolved": "17%"}}}, "atoms_in_the_cell": {"O": 64, "Si": 23, "Ti": 5, "Zn": 8}, "density_g_per_cm3": 2.779, "youngs_modulus_gpa": 57.502, "mean_coordination": 4.139, "mean_bond_length_angstrom": 1.745, "formation_energy_ev_per_atom": -2.757, "static_dielectric_constant": 6.163, "refractive_index": 1.615, "tauc_gap_ev": 4.812, "bulk_modulus_gpa": 36.237, "shear_modulus_gpa": 23.27, "electronic_dielectric_constant": 2.554, "hse06_gap_between_levels_at_gamma_ev": 4.669, "failures": [], "structure_from_the_learned_potential": {"cubic_cell_side_angstrom": 11.384, "positions_angstrom": {"O": [[6.2, 10.121, 4.181], [2.249, 4.534, 5.552], [2.531, 11.154, 3.704], [8.7, 9.608, 4.753], [4.329, 8.25, 4.447], [7.879, 0.703, 4.914], [5.532, 10.928, 1.38], [5.226, 4.723, 6.739], [0.297, 5.484, 3.081], [4.514, 3.667, 9.646], [1.129, 6.753, 5.51], [4.436, 6.127, 9.022], [3.303, 0.903, 1.436], [6.955, 2.766, 6.224], [7.148, 2.394, 9.389], [6.08, 7.063, 7.324], [2.081, 0.323, 7.177], [3.388, 6.744, 6.776], [1.21, 2.065, 5.342], [7.883, 6.534, 0.987], [0.5, 6.961, 8.055], [10.74, 8.797, 6.495], [5.469, 8.482, 2.164], [5.817, 4.06, 4.254], [9.194, 7.246, 7.89], [4.521, 4.148, 1.879], [8.595, 8.73, 2.24], [10.455, 7.12, 1.41], [6.921, 6.823, 9.84], [8.023, 4.701, 8.516], [6.957, 10.264, 6.685], [3.738, 1.307, 8.836], [9.564, 2.761, 5.705], [11.362, 2.012, 8.644], [10.393, 10.497, 11.314], [3.362, 2.976, 3.871], [4.748, 9.248, 7.916], [1.949, 9.391, 5.672], [0.833, 8.137, 3.234], [3.171, 6.305, 2.341], [11.344, 1.637, 11.282], [0.914, 11.165, 1.607], [7.074, 7.677, 4.101], [9.901, 7.35, 4.018], [11.233, 4.606, 6.864], [7.696, 5.292, 5.977], [7.212, 4.461, 10.996], [9.6, 3.499, 10.159], [8.662, 1.01, 7.341], [3.083, 5.239, 11.208], [9.008, 8.344, 10.986], [9.245, 1.054, 10.015], [4.646, 0.087, 6.604], [5.466, 1.902, 2.666], [3.209, 9.66, 1.685], [3.58, 2.422, 6.421], [5.304, 1.712, 0.005], [8.424, 10.156, 9.334], [5.34, 6.177, 0.529], [6.072, 0.15, 8.806], [4.832, 9.012, 10.998], [1.455, 11.013, 10.42], [2.267, 4.792, 8.593], [10.758, 9.041, 9.137]], "Si": [[4.799, 9.505, 1.09], [0.352, 0.031, 0.108], [4.915, 1.029, 1.415], [10.664, 8.013, 7.9], [8.275, 1.842, 6.001], [2.557, 2.978, 5.287], [3.993, 5.508, 1.176], [11.107, 6.933, 2.873], [2.435, 11.11, 2.144], [5.751, 8.605, 3.756], [5.606, 10.564, 7.551], [10.457, 2.118, 10.011], [4.82, 3.29, 3.213], [4.731, 6.134, 7.369], [8.566, 8.3, 3.807], [8.021, 3.722, 9.812], [3.474, 4.918, 9.659], [7.431, 10.553, 5.143], [3.523, 1.055, 7.261], [8.992, 7.701, 1.049], [6.816, 6.009, 11.288], [6.444, 4.239, 5.761], [9.67, 9.58, 10.203]], "Ti": [[1.365, 5.63, 7.129], [0.581, 8.372, 5.193], [7.637, 6.407, 8.076], [5.237, 2.023, 9.67], [7.988, 0.482, 8.904]], "Zn": [[1.98, 5.492, 3.893], [5.223, 8.068, 9.472], [1.719, 0.028, 5.309], [11.301, 2.604, 6.733], [9.482, 4.696, 6.147], [2.89, 8.149, 3.001], [3.624, 8.623, 6.293], [1.317, 0.553, 8.879]]}}, "structure_relaxed_by_dft": {"cubic_cell_side_angstrom": 11.327, "positions_angstrom": {"O": [[6.135, 10.032, 4.176], [2.252, 4.536, 5.546], [2.608, 11.164, 3.7], [8.649, 9.539, 4.73], [4.283, 8.145, 4.425], [7.808, 0.696, 4.875], [5.54, 10.866, 1.393], [5.177, 4.693, 6.734], [0.302, 5.387, 3.105], [4.511, 3.649, 9.596], [1.105, 6.734, 5.467], [4.377, 6.101, 8.992], [3.325, 0.929, 1.398], [6.917, 2.762, 6.212], [7.135, 2.387, 9.297], [6.004, 7.054, 7.262], [2.067, 0.307, 7.159], [3.31, 6.713, 6.766], [1.194, 2.063, 5.311], [7.785, 6.507, 0.98], [0.498, 6.945, 8.018], [10.695, 8.789, 6.442], [5.438, 8.407, 2.142], [5.794, 4.076, 4.238], [9.145, 7.245, 7.829], [4.505, 4.11, 1.865], [8.571, 8.672, 2.223], [10.374, 6.98, 1.407], [6.868, 6.787, 9.752], [8.013, 4.697, 8.441], [6.925, 10.204, 6.668], [3.714, 1.283, 8.838], [9.51, 2.768, 5.636], [0.006, 2.013, 8.6], [10.344, 10.447, 11.285], [3.359, 2.967, 3.873], [4.684, 9.224, 7.882], [1.941, 9.367, 5.587], [0.815, 8.06, 3.179], [3.14, 6.258, 2.33], [11.316, 1.641, 11.238], [0.921, 11.138, 1.648], [7.034, 7.592, 4.078], [9.844, 7.266, 4.007], [11.164, 4.603, 6.827], [7.636, 5.308, 5.961], [7.16, 4.431, 10.92], [9.566, 3.502, 10.108], [8.653, 0.999, 7.286], [3.009, 5.158, 11.161], [9.015, 8.26, 10.914], [9.225, 1.043, 9.965], [4.641, 0.13, 6.571], [5.477, 1.886, 2.692], [3.202, 9.631, 1.683], [3.538, 2.438, 6.442], [5.39, 1.725, 0.027], [8.355, 10.092, 9.309], [5.262, 6.138, 0.473], [6.044, 0.164, 8.777], [4.808, 8.989, 10.925], [1.485, 10.938, 10.415], [2.232, 4.726, 8.544], [10.718, 9.056, 9.07]], "Si": [[4.787, 9.458, 1.083], [0.363, 0.034, 0.141], [4.944, 1.033, 1.418], [10.616, 8.005, 7.849], [8.234, 1.835, 5.955], [2.542, 2.976, 5.28], [3.945, 5.454, 1.157], [11.044, 6.826, 2.864], [2.458, 11.095, 2.143], [5.704, 8.512, 3.74], [5.573, 10.523, 7.524], [10.426, 2.122, 9.966], [4.812, 3.275, 3.21], [4.667, 6.109, 7.34], [8.521, 8.227, 3.788], [7.994, 3.722, 9.736], [3.431, 4.868, 9.613], [7.378, 10.485, 5.115], [3.499, 1.058, 7.255], [8.941, 7.624, 1.035], [6.749, 5.98, 11.196], [6.4, 4.234, 5.751], [9.626, 9.537, 10.161]], "Ti": [[1.355, 5.611, 7.094], [0.566, 8.348, 5.13], [7.59, 6.39, 7.969], [5.242, 2.011, 9.63], [7.967, 0.479, 8.853]], "Zn": [[2.01, 5.453, 3.867], [5.176, 8.018, 9.416], [1.72, 0.05, 5.278], [11.233, 2.61, 6.702], [9.431, 4.697, 6.09], [2.854, 8.108, 2.97], [3.582, 8.587, 6.263], [1.345, 0.558, 8.882]]}}, "run_times": ["melt and quench on the learned potential PET-MAD-S 1.6, 6 runs (99 to 100 atoms): 3,544 to 7,157 s each on 4 vCPUs (AMD EPYC, Intel Xeon).", "r²SCAN+rVV10 relaxation in VASP, 6 runs (99 to 100 atoms): 539 to 3,194 s each on 16 vCPUs (AMD EPYC, Intel Xeon).", "r²SCAN response to a field in VASP, 4 runs (99 to 100 atoms): 961 to 3,193 s each on 16 vCPUs (AMD EPYC, Intel Xeon).", "r²SCAN response to a field in VASP (again, by damped steps, as the Born charges had missed their sum rule), 3 runs (99 to 100 atoms): 1,521 to 2,848 s each on 16 vCPUs (AMD EPYC, Intel Xeon).", "r²SCAN+rVV10 force constants in VASP, 4 runs (99 to 100 atoms): 1,146 to 1,745 s each on 16 vCPUs (AMD EPYC, Intel Xeon).", "r²SCAN+rVV10 elastic constants in VASP, 6 runs (99 to 100 atoms): 1,528 to 2,615 s each on 16 vCPUs (AMD EPYC, Intel Xeon).", "HSE06 levels in VASP, 4 runs (99 to 100 atoms): 159 to 283 s each on 16 vCPUs (AMD EPYC, Intel Xeon).", "r²SCAN optical spectrum in VASP, 4 runs (99 to 100 atoms): 460 to 799 s each on 16 vCPUs (AMD EPYC, Intel Xeon)."]}